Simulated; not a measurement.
{"fragment": "AlF3", "formula": "AlF3", "face": "Rh(100)", "about": "Part of a network of reactions for the thermal atomic layer deposition of Rh on itself. The slab was cut from the crystal at rev-vdW-DF2's lattice (a = 3.811 Å), and is 7.6 Å thick, with its lowest 60% of atoms held. In rev-vdW-DF2 its surface energy is 14% above that of the lowest face that was tried, (111). In rev-vdW-DF2's tests of this slab with Cl, CO and an adatom, a finer k-mesh than the energies' moved an energy of adsorption by up to 0.01 eV (0.6%), a wider cell (where the site was the same) by 0.007 eV (0.4%), and more held layers by 0.02 eV (1.1%), where the percentages are of those energies' mean size.", "method": "Plane-wave PAW DFT. rev-vdW-DF2 made the structures and vibrations, from starts that learned potentials proposed, and r²SCAN+rVV10, optB88-vdW and RPBE are single points on those structures. optB88-vdW is close kin to rev-vdW-DF2, so their agreement shows little, and RPBE has no dispersion, so it binds large fragments too weakly. A star marks what is adsorbed. Each fragment is alone in its cell on a clean face, where a film that grows is crowded and rough. Energies are electronic, with no zero-point energy unless they say so. The slab is Rh80, with its lowest 48 atoms held, in a cell of 1.16 nm² by 25 Å, with a dipole correction. Its k-mesh is 2×2 shifted for structures and 3×3 for energies, which are extrapolated from a Gaussian smearing of 0.2 eV. Each energy had a search for lower electronic states. rev-vdW-DF2's also tested for a magnet, and the other methods have spin only where it found one. Free molecules and solids were relaxed in rev-vdW-DF2 too, in cells and meshes of their own, and each method has one cutoff for them and the slab. Atoms count as bonded within 1.22 times the sum of their covalent radii plus 0.1 Å, and hollows of different stacking aren't told apart. Wavenumbers are with the slab held still, so by the reduced mass the stretch of a bond to one of its atoms is too low, by up to about half where that atom is much the lighter.", "search": "The learned potential PET-MAD relaxed 112 starts, which were made by docking it at random sites. It then tried 64 changes to the lowest. Another learned potential relaxed 144 more starts. DFT relaxed 5 of the proposed structures.", "known_errors": ["Against 9 binding energies of H, O and small molecules on Ru, Rh and Ir, derived from measurements, the mean absolute error was 0.33 eV (29% of the mean size) in rev-vdW-DF2, 0.49 (43%) in r²SCAN+rVV10, 0.33 (29%) in optB88-vdW and 0.29 (25%) in RPBE. In rev-vdW-DF2, all of them were too strong. RPBE's error is mostly that of NH₃ and two alkanes, which it binds too weakly or not at all. In rev-vdW-DF2, 7 differences between them of over 0.2 eV (0.61 on average) were 25% off, and 100% had the right sign. So rev-vdW-DF2 missed our pass mark (0.2 eV and 25%, with differences under 50% off and 85% right in sign). Trends between faces are barely tested. No measured case had a halogen, a precursor or a large ligand, or was on Mo or a compound.", "In all 26 whole reactions that were checked against tabulated enthalpies (of metal halides, carbonyls and RuO₄), all four methods put the way from the gaseous precursor to the film too far uphill, by a mean 1.6 to 1.9 eV a molecule (47% to 57% of the mean size). Their spread doesn't show this error, and how it's shared among the steps is unknown.", "A random 75 early fragments were searched again, about three times as hard and from another seed. In rev-vdW-DF2 that found a state over 0.1 eV lower (3% of a mean formation energy) in 6 of them, by at most 0.8 eV. The larger ones among them had had about 50 to 65 starts on PET-MAD, where later ones have 112."], "adsorption_energy_eV": {"reaction": "AlF3(g) → AlF3*", "rev-vdW-DF2": -1.33, "r²SCAN+rVV10": -1.73, "optB88-vdW": -1.4, "RPBE": -0.68, "range": "1.05 eV, 82% of their mean size (0.40 eV without RPBE)", "signs": "agree"}, "formation_energy_eV": {"reaction": "Al(solid) + 3 HF(g) → AlF3* + 1.5 H2(g)", "rev-vdW-DF2": -5.05, "r²SCAN+rVV10": -5.52, "optB88-vdW": -5.46, "RPBE": -4.19, "range": "1.33 eV, 26% of their mean size (0.47 eV without RPBE)", "signs": "agree"}, "desorption": {"about": "Whole, by detailed balance with an ideal gas, assuming that every collision sticks with no barrier, on 15 sites a nm². It may react sooner. The adsorbate's atoms vibrate harmonically on a rigid slab, with imaginary modes and those under 50 cm⁻¹ raised to that, which understates the entropy of what is loosely bound.", "°C": [200, 300, 400], "rev-vdW-DF2_zero_point_change_on_adsorbing_eV": 0.01, "free_energy_of_adsorption_at_10_Pa_eV": {"rev-vdW-DF2": [-0.16, 0.07, 0.3], "r²SCAN+rVV10": [-0.56, -0.33, -0.1], "optB88-vdW": [-0.23, 0.0, 0.23], "RPBE": [0.49, 0.72, 0.95]}, "log10_rate_constant_per_s": {"rev-vdW-DF2": [2.3, 4.6, 6.1], "r²SCAN+rVV10": [-2.0, 1.0, 3.1], "optB88-vdW": [1.5, 3.9, 5.6], "RPBE": [9.2, 10.3, 11.0], "range": [11.2, 9.3, 7.9], "range_without_RPBE": [4.3, 3.6, 3.0]}}, "in_rev-vdW-DF2": {"bonded": "Al to 3 Rh; F to 1 Rh (×2)", "bonds_to_the_slab_Å": {"Al1–Rh(s)": [2.5, 3.07, 3.07], "F3–Rh(s)": [2.33], "F4–Rh(s)": [2.33]}, "own_bonds_Å": {"Al1–F2": 1.66, "Al1–F3": 1.73, "Al1–F4": 1.73}, "bader_charge_e": -0.07, "bader_charges_e": {"Al1": 2.45, "F2": -0.86, "F3": -0.83, "F4": -0.83}, "work_function_eV": {"clean": 5.37, "with_it": 6.09}, "d_band_centre_of_the_bonded_atoms_when_clean_eV": -1.69, "largest_move_of_a_slab_atom_Å": 0.07, "wavenumbers_cm-1": "48 52 55 95 145 175 201 237 338 570 669 819", "poses_and_their_eV_above_it_on_the_structures_mesh": [["Al to 3 Rh; F to 1 Rh (×2)", 0.0], ["Al to 3 Rh; F to 1 Rh (×2)", 0.05]], "structure_Å": "Al1 0.00 0.00 2.27; F2 -0.83 -0.84 3.44; F3 -0.26 1.71 2.33; F4 1.71 -0.26 2.33; Rh(s) -0.69 2.02 0.06; Rh(s) -0.68 -0.68 -0.05; Rh(s) 2.02 -0.69 0.06"}, "run_times": ["a search for a fragment's poses with the learned potential PET-MAD (84 atoms): 1,037 s on 16 vCPUs (Intel Xeon).", "relaxations with a learned potential, and not DFT (84 atoms): 24 s on one shared H100.", "rev-vdW-DF2 relaxation of a slab, 6 runs (80 to 84 atoms): 67 to 237 s each on 16 vCPUs (AMD EPYC, Intel Xeon).", "rev-vdW-DF2 single point on a slab, with a search for lower electronic states, 3 runs (80 to 84 atoms): 36 to 509 s each on 16 vCPUs (AMD EPYC).", "r²SCAN+rVV10 single point on a slab, with a search for lower electronic states, 2 runs (80 to 84 atoms): 157 to 772 s each on 16 vCPUs (AMD EPYC, Intel Xeon).", "optB88-vdW single point on a slab, with a search for lower electronic states, 2 runs (80 to 84 atoms): 129 to 603 s each on 16 vCPUs (Intel Xeon).", "RPBE single point on a slab, with a search for lower electronic states, 2 runs (80 to 84 atoms): 75 to 153 s each on 16 vCPUs (Intel Xeon).", "rev-vdW-DF2 force constants of an adsorbate by finite differences in the DFT code (84 atoms): 1,318 s on 16 vCPUs (Intel Xeon)."]}